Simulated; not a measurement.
{"formula": "Rb2TeSe2", "space_group": "Cmc2_1", "property": "surface energy and band edges", "of": {"face": "(1 1 0)", "termination": "Rb, with Se at 0.11 Å and Te at 1.30 Å beneath it as cut"}, "method": {"name": "r²SCAN+rVV10 on a slab, with HSE06 for the band edges that are marked so", "program": "dft", "known_error": "In our tests on ten faces, ionisation energies were on average 0.4 eV off in HSE06 and 0.8 in r²SCAN, and up to 1.1 and 1.7 too low (MgO), and seven faces' affinities 0.3 and 0.4 eV off on average, and up to 0.9 and 1.2; the surface energy is untested."}, "notes": ["The cut breaks 11.2 Rb–Se (3.48 to 3.53 Å) and 3.7 Rb–Te (4.05 Å) bonds per nm², for the two new faces together.", "The slab is bare and stoichiometric. A learned potential (PET-OMat) chose its cut and starting positions, from which r²SCAN+rVV10 relaxed it, with its middle held. A reconstruction may have been missed.", "The values leave out spin–orbit coupling.", "The remaining notes are on the crystal's structure and ground state.", "Without spin–orbit coupling, a narrow gap in r²SCAN+rVV10 of a compound of Sb, Te, Hg or Tl can be too wide as well as too narrow."], "structure": {"cell": {"a": 7.917, "b": 10.927, "c": 7.972}, "sites": [["Rb", "4a", 0, 0.0767, 0], ["Rb", "4a", 0, 0.3996, 0.2], ["Te", "4a", 0, 0.279, 0.6419], ["Se", "8b", 0.2544, 0.1609, 0.3386]], "relaxed_in": "r²SCAN+rVV10", "starting_structure": "a calculated one from the Materials Cloud three-dimensional crystals database, as copied in the data set Massive Atomic Diversity", "slab": {"atoms": 30, "thickness_A": 19.2, "surface_cell": {"a": 6.75, "b": 7.97, "gamma": 90.0}}}, "values": {"surface_energy_J_per_m2": 0.3, "ionisation_energy_eV": 4.08, "electron_affinity_eV": 3.06, "ionisation_energy_hse06_eV": 4.37, "electron_affinity_hse06_eV": 2.89, "gap_at_face_eV": 1.03, "tensile_surface_stress_averaged_over_directions_N_per_m": 0.1, "outer_atoms_move_out_from_slab_middle_A": {"Rb": -0.04}}, "ground_state": {"method": "r²SCAN+rVV10", "program": "dft", "energy_above_hull_meV_per_atom": 0, "magnetic_order": "none"}, "run_times": {"this_property": ["The learned potential PET-OMat, first guess at the structure, which DFT may not use (10 atoms): 12 s on 4 vCPUs (AMD EPYC).", "The learned potential PET-OMat, screening and relaxations of candidate slabs, 4 runs (at most 128 atoms): from 41 s (1 face) to 5.6 min (13 faces) on 16 vCPUs (AMD EPYC), summing to 8.4 min.", "r²SCAN+rVV10 relaxation in a fixed cell, 2 runs (9 k-points, cell with vacuum, 5 steps): 66 s (20 atoms) and 84 s (30 atoms) on 16 vCPUs (Intel Xeon).", "r²SCAN+rVV10 single point, 6 runs: from 29 s (10 atoms, 36 k-points) to 85 s (20 atoms, 20 k-points) on 4 vCPUs, summing to 5.0 min.", "r²SCAN+rVV10 single point, 6 runs: from 20 s (30 atoms, 9 k-points, cell with vacuum) to 9.7 min (100 atoms, 30 k-points, cell with vacuum) on 16 vCPUs (Intel Xeon), summing to 22 min.", "r²SCAN+rVV10 single point with band energies, 3 runs (bands at 16 k-points, cell with vacuum): from 41 s (30 atoms, 9 k-points) to 85 s (40 atoms, 16 k-points) on 16 vCPUs (AMD EPYC), summing to 3.3 min.", "r²SCAN+rVV10 single point with band energies (10 atoms, 48 k-points, bands at 1 k-point): 15 s on 4 vCPUs (AMD EPYC).", "HSE06 single point with band energies (10 atoms, 48 k-points, bands at 4 k-points): 67 s on 16 vCPUs (Intel Xeon).", "r²SCAN+rVV10 single point (20 atoms, 4 k-points, cell with vacuum): 29 s on 4 vCPUs (AMD EPYC).", "r²SCAN+rVV10 single point, 6 runs (cell with vacuum): from 21 s (30 atoms, 9 k-points) to 41 s (40 atoms, 16 k-points) on 16 vCPUs (AMD EPYC), summing to 3.1 min.", "HSE06 single point, 3 runs (cell with vacuum): from 30 s (20 atoms, 4 k-points) to 2.8 min (30 atoms, 9 k-points) on 16 vCPUs (AMD EPYC), summing to 5.3 min.", "r²SCAN+rVV10 relaxation in a fixed cell, 4 runs (9 k-points, cell with vacuum): from 29 s (30 atoms, 6 steps) to 36 s (40 atoms, 5 steps) on 16 vCPUs (AMD EPYC), summing to 2.2 min.", "r²SCAN+rVV10 single point with band energies (10 atoms, 3×3×3 k-mesh, bands at 1 k-point): 31 s on 4 vCPUs (Intel Xeon).", "Together these used 13 vCPU-hours.", "These runs were for 6 cuts of its faces together."]}}